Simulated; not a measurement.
{"formula": "Ba2Mn(OH)6", "space_group": "P2_1/c", "property": "magnetocrystalline anisotropy and orbital moments", "method": {"name": "r²SCAN with spin–orbit coupling, in the projected form, by second variation, without the spins' canting", "program": "dft", "known_error": "On insulators with first-row d³ or high-spin d⁵ ions in our tests, it missed the measured anisotropy by up to 0.35 meV per magnetic atom. On eight of those in the DFT code, second variation missed by up to 0.13 meV, which was half of that crystal's measured value, and gave the wrong sign for one with a tiny anisotropy. r²SCAN has no unique form for spins that can tilt. On 60 random magnets with small cells, in the DFT code but with older PAW data and coarser k-meshes, the spin–orbit part in its multicollinear form, which we trust less, differed from the projected form's by a median of 21%, and had the other sign for 6."}, "notes": ["These values belong to the calculated collinear order, which may well not be the real one, and another order would have others.", "Spin–orbit coupling is added to the collinear state by second variation. In r²SCAN the spin moments within atomic spheres are Mn ±4.19 μB. This calculation leaves out the U, so its moments and gap differ from the ground state's. Without spin–orbit coupling, and on a rough k-mesh, the gap is about 2.4 eV.", "The anisotropy is for 0 K, and includes the dipolar energy. We haven't tested the orbital moments against measurements.", "The remaining notes are on the crystal's structure and ground state.", "In our tests on oxides of divalent Mn or Ni, the gap in r²SCAN with a U was mostly too narrow, by up to 1.8 eV.", "r²SCAN+U can choose the wrong magnetic order, or give one to a crystal that really has none."], "caution": "Some of these results are doubtful; see the notes after them.", "structure": {"cell": {"a": 6.031, "b": 6.395, "c": 10.409, "beta": 124.83}, "sites": [["Ba", "4e", 0.27, 0.0619, 0.7467], ["Mn", "2a", 0, 0, 0], ["O", "4e", 0.1671, 0.0198, 0.2493], ["O", "4e", 0.2226, 0.7205, 0.0379], ["O", "4e", 0.3598, 0.2138, 0.0458], ["H", "4e", 0.3175, 0.5733, 0.8154], ["H", "4e", 0.3157, 0.7109, -0.0127], ["H", "4e", 0.284, 0.174, 0.4697]], "relaxed_in": "r²SCAN+U (U = 1.7 eV on Mn)", "starting_structure": "a measured one from the Crystallography Open Database"}, "values": {"anisotropy_constant_MJ_per_m3": 0.015, "anisotropy_energy_meV_per_magnetic_atom": 0.016, "easy_axis": "b", "hard_axis": "[1 0 0.38]", "direction_is_clear_of_the_known_error": false, "orbital_moments_μB": {"spins along b": {"Mn": 0.002}, "spins along [−0.23 0 1]": {"Mn": 0.002}}}, "ground_state": {"method": "r²SCAN+U", "program": "dft", "energy_above_hull_meV_per_atom": 0, "magnetic_order": "antiferromagnetic"}, "notes_on_the_results": {"notes": ["In the calculated order, spins are parallel out to 6.03 Å, and opposed in all of the Mn–Mn pairs at 6.11 Å and in all at 6.15 Å. The real crystal's pattern can be another.", "The easiest direction comes out as b. Spins along [−0.23 0 1] cost 0.0158 meV per magnetic atom more, and along [1 0 0.38], the hardest, 0.0234. The barrier between the first two is K = 0.0153 MJ/m³. K is less than semilocal functionals usually miss by in an insulator, so which direction is easier isn't settled.", "In meV per magnetic atom, the energy along [−0.23 0 1] less that along b is made of +0.0033 from spin–orbit coupling in second variation and +0.0125 from the dipolar fields between the atoms (without a sample's shape). Half the change in each element's spin–orbit energy is Ba +0.0041, Mn +0.0005, O −0.0014, H +0.0000. That splits what two elements cause together equally between them, and would add up to the first part if second order were exact.", "Orbital moments are means over a site's atoms, projected on orthogonalised (Löwdin) atomic orbitals, in second variation, and positive where parallel to the atom's spin.", "The dipolar part is summed over the spin density of the run without spin–orbit coupling. It leaves out each atom's field on itself, taking an atom to be all the points that lie nearest to it. With touching spheres as the atoms, it would be +0.0109 meV per magnetic atom, in place of +0.0125.", "In its projected form, r²SCAN sees the spin density only along the direction that is being tested, so a tilt of the spins away from that direction has no exchange field. Symmetry lets the spins cant when they lie along some of these directions. The projected form leaves out the energy of that canting, which can exceed the whole anisotropy, and reverse its sign. Second variation in the multicollinear form, which includes canting but can also give an ion a false anisotropy, above all one of spin ½, would make the whole energy along [−0.23 0 1] less that along b +0.0153 meV per magnetic atom, in place of +0.0158.", "The finest k-mesh has 288 points, with a smearing of 0.05 eV. The directions are compared by their free energies at that smearing. The PAW data and the cutoff, of 594 eV, are the defaults of the DFT code."]}, "run_times": {"this_property": ["r²SCAN single point (30 atoms, 36 k-points, spin-polarised): 54 s on 4 vCPUs (Intel Xeon).", "NumPy and SciPy, dipolar sum over the spin density: 36 s on 4 vCPUs (Intel Xeon).", "r²SCAN single point with force-theorem magnetic anisotropy, continued from the converged state, 2 runs (30 atoms, 36 k-points, 288-point k-mesh for the non-self-consistent bands, spin-polarised): 5.5 to 7.3 min each on 4 vCPUs (Intel Xeon).", "Together these used 57 vCPU-minutes."]}}